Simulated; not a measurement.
{"step": "CHC* → CH* + C*", "face": "CoSi(100)", "about": "Part of a network of reactions for the thermal atomic layer deposition of CoSi on itself. The slab was cut from the crystal at rev-vdW-DF2's lattice (a = 4.419 Å), and is 7.5 Å thick, with its lowest 50% of atoms held and Co and Si outermost. In rev-vdW-DF2 it had the lowest surface energy, by only 1 to 3%, of 29 endings of 6 low-index faces that aren't polar, each in its smallest cell, at chemical potentials midway between those of the film's equilibria with its two neighbouring solids. In rev-vdW-DF2's tests of this slab with Cl, CO and an adatom, a finer k-mesh than the energies' moved an energy of adsorption by up to 0.008 eV (0.5%), a wider cell (where the site was the same) by 0.005 eV (0.3%), and more held layers by 0.01 eV (0.7%), where the percentages are of those energies' mean size. The clean slab has no moment in rev-vdW-DF2, but r²SCAN+rVV10 has a magnetic state that is 20 meV an atom lower, which isn't used.", "method": "Plane-wave PAW DFT in our DFT code. rev-vdW-DF2 made the structures and vibrations, from starts that learned potentials proposed, and r²SCAN+rVV10, optB88-vdW and RPBE are single points on those structures. optB88-vdW is close kin to rev-vdW-DF2, so their agreement shows little, and RPBE has no dispersion, so it binds large fragments too weakly. A star marks what is adsorbed. Each fragment is alone in its cell on a clean face, where a film that grows is crowded and rough. Energies are electronic, with no zero-point energy unless they say so. The slab is Co48Si48, with its lowest 48 atoms held, in a cell of 1.17 nm² by 22.5 Å, with a dipole correction. Its k-mesh is 2×2 shifted for structures and 3×3 for energies, which are extrapolated from a Gaussian smearing of 0.2 eV. Each energy had a search for lower electronic states. rev-vdW-DF2's also tested for a magnet, and the other methods have spin only where it found one. Wavenumbers are with the slab held still, so by the reduced mass the stretch of a bond to one of its atoms is too low, by up to about half where that atom is much the lighter. Reactants and products are each at their lowest found, and apart, from runs that aren't among those timed here. Atoms count as bonded within 1.22 times the sum of their covalent radii plus 0.1 Å, and hollows of different stacking aren't told apart.", "search": "The learned potential PET-MAD began 18 scans and 40 guesses with the bonds half made, and refined the lowest, which it also tried at 24 other places. Another learned potential climbed from 32 copies of the lowest tops. DFT tried 2 of the lowest paths, and a lower one may exist. Moves between sites and conformers are taken to be faster than the step. One calculator jumped between all these structures, which is the likely cause of any warning on its trajectory's energy.", "known_errors": ["Against 15 barriers of small molecules on Ru, Rh, Ir and NiAl, derived from measurements (three are those of functionals that match molecular beams, one of them RPBE), the mean absolute error was 0.41 eV (46% of the mean size) in rev-vdW-DF2, 0.50 (55%) in r²SCAN+rVV10, 0.35 (39%) in optB88-vdW and 0.16 (18%) in RPBE. On average rev-vdW-DF2 put the 7 from the gas 0.56 eV (77%) too low, the 5 splittings on the surface 0.29 eV (31%) too low and the 3 recombinations 0.28 eV (22%) too high. In rev-vdW-DF2, 29 differences between them of over 0.2 eV (0.87 on average) were 58% off, and 86% had the right sign. So rev-vdW-DF2 missed our pass mark (0.2 eV and 25%, with differences under 50% off and 85% right in sign). RPBE met it. Trends between faces are barely tested. No measured case had a halogen, a precursor or a large ligand, or was on Mo or a silicide.", "A random 162 steps were searched again on PET-MAD alone, about three times as hard and from another seed. In rev-vdW-DF2 its top was over 0.1 eV lower (about 14% of a typical barrier) in 24, and that much higher in 11. Only 10 of the lower ones were converged saddles that lead to the products, and those were at most 0.5 eV lower.", "As a test of the program alone, VASP made r²SCAN+rVV10 single points on the same structures for 1099 steps of smaller fragments without spin. Its barriers differed from our DFT code's by a mean 0.004 eV (0.6% of their mean size), and by at most 0.03."], "outcome": "The top is a saddle that was converged on DFT's forces, with a negative curvature along its mode. DFT relaxations from its two sides gave the structures before and after it. Those could stop at 0.05 eV/Å, so either may be a shelf and no true minimum.", "top_above_the_reactants_eV": {"rev-vdW-DF2": 1.47, "r²SCAN+rVV10": 1.49, "optB88-vdW": 1.55, "RPBE": 1.78, "range": "0.31 eV, 20% of their mean size (0.08 eV without RPBE)"}, "reaction_energy_eV": {"rev-vdW-DF2": 0.55, "r²SCAN+rVV10": 0.52, "optB88-vdW": 0.56, "RPBE": 1.03, "range": "0.51 eV, 77% of their mean size (0.04 eV without RPBE)", "signs": "agree"}, "rates": {"about": "By transition-state theory, at kT/h over the highest in free energy of the top and the two sides, with no tunnelling, diffusion or count of equivalent paths. Where two fragments meet, a constant is per site, and is to be multiplied by both coverages. The adsorbate's atoms vibrate harmonically on a rigid slab, with imaginary modes and those under 50 cm⁻¹ raised to that, which understates the entropy of what is loosely bound.", "°C": [200, 300, 400], "forward": {"rev-vdW-DF2_zero_point_change_to_the_top_eV": -0.06, "rev-vdW-DF2_prefactor_over_the_top_at_300_°C_per_s": "2.5e+12", "log10_rate_constant_per_s": {"rev-vdW-DF2": [-2.7, 0.0, 1.8], "r²SCAN+rVV10": [-2.9, -0.2, 1.7], "optB88-vdW": [-3.5, -0.7, 1.3], "RPBE": [-6.0, -2.7, -0.5], "range": [3.3, 2.7, 2.3], "range_without_RPBE": [0.8, 0.7, 0.5]}}, "backward": {"rev-vdW-DF2_zero_point_change_to_the_top_eV": -0.05, "rev-vdW-DF2_prefactor_over_the_top_at_300_°C_per_s": "9.7e+12", "log10_rate_constant_per_s": {"rev-vdW-DF2": [3.7, 5.4, 6.6], "r²SCAN+rVV10": [3.1, 4.9, 6.1], "optB88-vdW": [3.0, 4.8, 6.0], "RPBE": [5.5, 6.9, 7.8], "range": [2.5, 2.1, 1.8], "range_without_RPBE": [0.7, 0.6, 0.6]}}}, "in_rev-vdW-DF2": {"apart": {"CHC*": "C to 1 Co and 1 Si; C to 1 Co", "CH*": "C to 2 Co and 2 Si", "C*": "C to 3 Co and 2 Si"}, "along_the_path": {"before": {"eV_against_the_top_on_the_structures_mesh": -1.42, "parting_C1–C2_Å": 1.43, "bonded": "C to 2 Co and 2 Si; C to 2 Co"}, "top": {"eV_against_the_top_on_the_structures_mesh": 0.0, "parting_C1–C2_Å": 2.17, "bonded": "C to 2 Co and 2 Si; C to 2 Co and 1 Si"}, "after": {"eV_against_the_top_on_the_structures_mesh": -0.22, "parting_C1–C2_Å": 2.76, "bonded": "C to 2 Co and 2 Si; C to 2 Co and 1 Si"}}, "at_the_top": {"bonds_to_the_slab_Å": {"C1–Si(s)": [1.8, 1.86], "C1–Co(s)": [2.03, 2.06], "C2–Co(s)": [1.85, 2.03], "C2–Si(s)": [1.96]}, "own_bonds_Å": {"C2–H3": 1.09}, "bader_charge_e": -2.53, "bader_charges_e": {"C1": -1.73, "C2": -0.9, "H3": 0.1}, "work_function_eV": {"clean": 4.79, "with_it": 4.78}, "d_band_centre_of_the_bonded_atoms_when_clean_eV": -1.15, "largest_move_of_a_slab_atom_Å": 0.46, "wavenumbers_cm-1": "359i 336 356 422 579 700 766 790 3070", "structure_Å": "C1 0.00 0.00 0.46; C2 -1.65 -1.32 0.97; H3 -1.68 -0.94 2.00; Co(s) -1.60 -0.27 -0.75; Si(s) 0.53 -1.31 -0.75; Si(s) -0.10 1.78 0.22; Co(s) 1.98 0.34 0.00; Si(s) -3.33 -1.75 0.06; Co(s) -1.11 -2.76 -0.06"}}, "notes_on_the_results": {"doubts": ["C* moves an atom of the slab by 0.83 Å, so it doesn't simply lie on the face as that was cut."]}, "run_times": ["a search for a fragment's poses with the learned potential PET-MAD (99 atoms): 186 s on 16 vCPUs (AMD EPYC).", "a search for a step's saddles with the learned potential PET-MAD (99 atoms): 1,333 s on 16 vCPUs (AMD EPYC).", "rev-vdW-DF2 search for a saddle and its ends in our DFT code, with the learned potential PET-MAD choosing the steps (99 atoms): 742 s on 16 vCPUs (AMD EPYC).", "rev-vdW-DF2 relaxation of a slab in our DFT code (96 atoms): 26 s on 16 vCPUs (AMD EPYC).", "rev-vdW-DF2 single point on a slab in our DFT code, with a search for lower electronic states, 3 runs (96 to 99 atoms): 20 to 625 s each on 16 vCPUs (AMD EPYC).", "r²SCAN+rVV10 single point on a slab in our DFT code, with a search for lower electronic states, 2 runs (96 to 99 atoms): 140 to 181 s each on 16 vCPUs (AMD EPYC).", "optB88-vdW single point on a slab in our DFT code, with a search for lower electronic states, 2 runs (96 to 99 atoms): 38 to 64 s each on 16 vCPUs (AMD EPYC).", "RPBE single point on a slab in our DFT code, with a search for lower electronic states, 2 runs (96 to 99 atoms): 33 to 56 s each on 16 vCPUs (AMD EPYC).", "searches for saddles and their ends with a learned potential, and not DFT (99 atoms): 26 s on one shared H100.", "rev-vdW-DF2 force constants of an adsorbate by finite differences in our DFT code (99 atoms): 333 s on 16 vCPUs (AMD EPYC)."]}